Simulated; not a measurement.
{"material": "amorphous Si₀.₇Hf₀.₃O₂ on SiGe", "family": "amorphous insulators on silicon, germanium and other cubic channels", "design": {"channel": "SiGe", "host": "Si", "guest": "Hf", "share": 0.3, "nitrogen": 0}, "what": "one periodic stack of amorphous Si₀.₇Hf₀.₃O₂ and SiGe(001), with two interfaces", "formula": "Hf13Ge44O102Si74", "method": "A stack is periodic, with two abrupt interfaces on SiGe(001), and has no native oxide, interlayer, hydrogen or fixed charge. The insulator has just enough extra anions to take the electrons of the faces' cut bonds. The channel is an unstrained, ordered cell of eight atoms, and not a random alloy. The insulator was melted and quenched between the faces by the learned potential PET-MAD, with every mass set to 25 u, under restraints that keep the channel whole, its back bonds free of anions, the anions apart and the film unpolarised. Then r²SCAN relaxed it for up to about eight steps at one k-point, with the channel's inner planes held, and lined up the two sides by the potentials at their atoms. The insulator's edges are medians over 6 cells of the glass alone, which PET-MAD quenched and r²SCAN relaxed. They are from PBE0 with 1/ε∞ of exact exchange, in one snapshot of PET-MAD's zero-point and 300 K vibrations. The channel's edges are HSE06's at r²SCAN's lattice, with the valence edge raised as spin–orbit coupling raises r²SCAN's. The code is our DFT code, but for the channel's lattice and spin–orbit shift and the glass's ε∞, which are VASP's.", "check_against_measurements": {"summary": "This method failed its check, against internal photoemission from one group on 12 channels and photoemission from seven groups on silicon. Between channels, a change in the insulator's conduction edge over the channel's valence edge was 0.68 eV off (root mean square), where 0.5 was allowed and predicting no change gives 0.70. A change of insulator was 0.69 eV off for electrons, against 0.64, and 0.87 for holes, against 0.92. Without silica, both were about twice as far off as predicting no change. Against internal photoemission, the conduction edges of insulators other than silica lay 0.5 eV too low on silicon, on average, and 0.5 eV too high on germanium. Barriers for holes were 0.7 eV too high on average, and Al₂O₃'s and HfO₂'s on silicon 0.9 to 2.3 eV too high. Nine of the alloy channels weren't compared, SiGe among them. The channel's gap, which the barrier for electrons subtracts, is unchecked, as are the density, the permittivity and the bonds.", "properties": {}}, "caveats": ["The potential feels no long-range field, and it sets where the ions near the interface end up, and so the interface's dipole. Melting eight pairs again in r²SCAN moved their mean barriers by up to 0.7 eV, and the standard errors leave that out.", "A stack has a gap if r²SCAN gives it over 0.3 eV at its one k-point. The others are averaged in, and the mean is unsound if they are the majority.", "By our own rule, a cell is partly crystallised if its cations' strongest Bragg peak is over half a perfect crystal's. Glassy ones have 0.15 to 0.4 of it, and some lie between.", "The hybrid's gaps of these glasses can miss those of real films by about 2 eV either way. Silica's is 9.9 eV against a measured 8.9 (Afanas'ev and Stesmans, 2000)."], "this_stack": {"electron_barrier_ev": 2.964, "hole_barrier_ev": 4.603, "r2scan_gap_at_one_k_point_ev": 0.687}, "mean_of_all_stacks": {"electron_barrier_ev": 2.915, "hole_barrier_ev": 4.651, "percent_with_a_gap": 90.0}, "partly_crystallised": false, "strongest_bragg_peak_of_the_cations": 0.23, "mean_atom_of_the_channel_faces": {"bonds_to_insulator_anions": 2.0, "bonds_to_insulator_cations": 0.062, "bonds_along_the_face": 0.0, "share_with_under_four_bonds": 0.125}, "largest_force_left_ev_angstrom": 0.101, "quench_ps": 13.8, "structure_from_learned_potential": {"lattice_angstrom": [[11.106, 0.0, 0.0], [0.0, 11.106, 0.0], [0.0, 0.0, 32.646]], "sites_fractional": [["Si", 0.9768, 0.9174, 0.4464], ["Ge", 0.2684, 0.2808, 0.415], ["Si", 0.9963, 0.4414, 0.4348], ["Ge", 0.2224, 0.7339, 0.4351], ["Si", 0.5495, 0.0245, 0.4222], ["Ge", 0.7428, 0.2651, 0.4312], ["Si", 0.5535, 0.5383, 0.43], ["Ge", 0.7546, 0.7455, 0.4132], ["Si", 0.1159, 0.3758, 0.3788], ["Ge", 0.3921, 0.1245, 0.3837], ["Si", 0.1118, 0.8723, 0.3888], ["Ge", 0.3861, 0.6357, 0.3913], ["Si", 0.6284, 0.387, 0.3827], ["Ge", 0.875, 0.1357, 0.3854], ["Si", 0.6247, 0.8783, 0.3766], ["Ge", 0.9035, 0.6082, 0.3868], ["Si", 0.0003, 0.2461, 0.339], ["Ge", 0.2422, 0.0017, 0.3445], ["Si", 0.0055, 0.7488, 0.3419], ["Ge", 0.2563, 0.5098, 0.3434], ["Si", 0.5083, 0.2577, 0.3405], ["Ge", 0.7553, 0.0072, 0.3396], ["Si", 0.4994, 0.748, 0.34], ["Ge", 0.7576, 0.5046, 0.3409], ["Si", 0.1223, 0.125, 0.2977], ["Ge", 0.3778, 0.375, 0.2977], ["Si", 0.1223, 0.625, 0.2977], ["Ge", 0.3778, 0.875, 0.2977], ["Si", 0.6223, 0.125, 0.2977], ["Ge", 0.8778, 0.375, 0.2977], ["Si", 0.6223, 0.625, 0.2977], ["Ge", 0.8778, 0.875, 0.2977], ["Si", 0.0027, 0.0, 0.2551], ["Ge", 0.2472, 0.25, 0.2551], ["Si", 0.0027, 0.5, 0.2551], ["Ge", 0.2472, 0.75, 0.2551], ["Si", 0.5027, 0.0, 0.2551], ["Ge", 0.7472, 0.25, 0.2551], ["Si", 0.5027, 0.5, 0.2551], ["Ge", 0.7472, 0.75, 0.2551], ["Si", 0.1223, 0.375, 0.2126], ["Ge", 0.3778, 0.125, 0.2126], ["Si", 0.1223, 0.875, 0.2126], ["Ge", 0.3778, 0.625, 0.2126], ["Si", 0.6223, 0.375, 0.2126], ["Ge", 0.8778, 0.125, 0.2126], ["Si", 0.6223, 0.875, 0.2126], ["Ge", 0.8778, 0.625, 0.2126], ["Si", 0.0027, 0.25, 0.1701], ["Ge", 0.2472, 0.0, 0.1701], ["Si", 0.0027, 0.75, 0.1701], ["Ge", 0.2472, 0.5, 0.1701], ["Si", 0.5027, 0.25, 0.1701], ["Ge", 0.7472, 0.0, 0.1701], ["Si", 0.5027, 0.75, 0.1701], ["Ge", 0.7472, 0.5, 0.1701], ["Si", 0.1223, 0.125, 0.1276], ["Ge", 0.3778, 0.375, 0.1276], ["Si", 0.1223, 0.625, 0.1276], ["Ge", 0.3778, 0.875, 0.1276], ["Si", 0.6223, 0.125, 0.1276], ["Ge", 0.8778, 0.375, 0.1276], ["Si", 0.6223, 0.625, 0.1276], ["Ge", 0.8778, 0.875, 0.1276], ["Si", 0.0104, 0.9956, 0.0836], ["Ge", 0.2502, 0.2426, 0.0844], ["Si", 0.0063, 0.5003, 0.085], ["Ge", 0.2434, 0.75, 0.0847], ["Si", 0.5081, 0.9979, 0.085], ["Ge", 0.7521, 0.2427, 0.0852], ["Si", 0.5069, 0.4999, 0.0876], ["Ge", 0.7495, 0.7461, 0.0844], ["Si", 0.1257, 0.3721, 0.0437], ["Ge", 0.3861, 0.1189, 0.0418], ["Si", 0.1258, 0.8702, 0.0374], ["Ge", 0.3839, 0.6265, 0.048], ["Si", 0.6271, 0.3759, 0.047], ["Ge", 0.8887, 0.1225, 0.0425], ["Si", 0.6263, 0.8725, 0.0422], ["Ge", 0.8853, 0.6263, 0.0422], ["Si", 0.9889, 0.2691, 0.0017], ["Ge", 0.2887, 0.9675, 0.9971], ["Si", 0.9767, 0.7669, 0.9965], ["Ge", 0.2792, 0.4802, 0.007], ["Si", 0.4878, 0.2757, 0.0064], ["Ge", 0.7735, 0.9821, 0.0004], ["Si", 0.4907, 0.7543, 0.004], ["Ge", 0.7742, 0.475, 0.0038], ["Si", 0.7298, 0.3973, 0.8048], ["O", 0.112, 0.763, 0.8096], ["O", 0.3848, 0.3686, 0.9913], ["O", 0.47, 0.1222, 0.6478], ["O", 0.9572, 0.472, 0.5894], ["Si", 0.4106, 0.8183, 0.5741], ["O", 0.3695, 0.2743, 0.8095], ["O", 0.0129, 0.6986, 0.9545], ["Hf", 0.2288, 0.6472, 0.7826], ["O", 0.056, 0.4759, 0.826], ["Hf", 0.6957, 0.8231, 0.8547], ["O", 0.0103, 0.8128, 0.8827], ["Si", 0.542, 0.2595, 0.9179], ["O", 0.2019, 0.0459, 0.6996], ["O", 0.2182, 0.846, 0.6591], ["O", 0.743, 0.2839, 0.7719], ["O", 0.7608, 0.7414, 0.8061], ["O", 0.0103, 0.9801, 0.832], ["O", 0.2973, 0.3909, 0.4537], ["O", 0.6903, 0.2976, 0.4822], ["Si", 0.2113, 0.6156, 0.5611], ["Si", 0.9558, 0.4592, 0.8617], ["Hf", 0.7996, 0.3616, 0.7091], ["Si", 0.7567, 0.0892, 0.9068], ["O", 0.6445, 0.6976, 0.7371], ["O", 0.6814, 0.5632, 0.5923], ["O", 0.9935, 0.3629, 0.8964], ["O", 0.4983, 0.9655, 0.4632], ["O", 0.8719, 0.3845, 0.6567], ["O", 0.5485, 0.3948, 0.6261], ["O", 0.5619, 0.2323, 0.9666], ["O", 0.7457, 0.9795, 0.8744], ["O", 0.8809, 0.6823, 0.7369], ["O", 0.1706, 0.6954, 0.7248], ["O", 0.8327, 0.4125, 0.8394], ["Si", 0.9637, 0.0039, 0.5119], ["O", 0.1288, 0.1704, 0.8873], ["O", 0.6738, 0.065, 0.7326], ["Si", 0.174, 0.1032, 0.7438], ["O", 0.2348, 0.2878, 0.5211], ["O", 0.8818, 0.3617, 0.9924], ["O", 0.5165, 0.7374, 0.5938], ["O", 0.8637, 0.1964, 0.7167], ["O", 0.0096, 0.8966, 0.686], ["O", 0.454, 0.926, 0.6997], ["O", 0.3796, 0.1633, 0.573], ["Hf", 0.4427, 0.4176, 0.8436], ["O", 0.5538, 0.6625, 0.9726], ["O", 0.4613, 0.2475, 0.5009], ["O", 0.5885, 0.0477, 0.5828], ["O", 0.824, 0.9901, 0.5248], ["Si", 0.2755, 0.5733, 0.9124], ["O", 0.4455, 0.8689, 0.5293], ["O", 0.6539, 0.1893, 0.8964], ["O", 0.7605, 0.3377, 0.5892], ["O", 0.2906, 0.8508, 0.4667], ["O", 0.8791, 0.869, 0.9851], ["Si", 0.9764, 0.0825, 0.7995], ["O", 0.6339, 0.4987, 0.6931], ["O", 0.846, 0.8534, 0.4404], ["O", 0.3157, 0.0622, 0.5037], ["O", 0.4841, 0.0097, 0.782], ["Si", 0.3817, 0.9356, 0.491], ["O", 0.4233, 0.1946, 0.7453], ["O", 0.8756, 0.3688, 0.4414], ["O", 0.5746, 0.4003, 0.546], ["O", 0.0339, 0.0667, 0.5497], ["O", 0.7366, 0.5168, 0.7753], ["Si", 0.546, 0.3855, 0.6755], ["Hf", 0.7429, 0.967, 0.5765], ["Hf", 0.2821, 0.0901, 0.8927], ["O", 0.1824, 0.2513, 0.7454], ["O", 0.6476, 0.1241, 0.4304], ["Hf", 0.5181, 0.0891, 0.7059], ["O", 0.6641, 0.7069, 0.6564], ["O", 0.2438, 0.5411, 0.9589], ["O", 0.981, 0.2411, 0.6022], ["Si", 0.129, 0.9597, 0.6663], ["O", 0.6502, 0.645, 0.4408], ["O", 0.3927, 0.6706, 0.9101], ["Si", 0.9967, 0.0973, 0.5975], ["Si", 0.3985, 0.1305, 0.7933], ["O", 0.9634, 0.0603, 0.464], ["O", 0.0701, 0.6637, 0.5623], ["O", 0.2242, 0.9217, 0.8579], ["O", 0.0777, 0.4394, 0.4768], ["O", 0.7435, 0.7947, 0.5879], ["O", 0.4175, 0.3987, 0.698], ["O", 0.0084, 0.2202, 0.8101], ["O", 0.2665, 0.0173, 0.947], ["O", 0.1901, 0.5363, 0.6035], ["Si", 0.0457, 0.5788, 0.6033], ["Hf", 0.3417, 0.7956, 0.7003], ["O", 0.3879, 0.9369, 0.6022], ["O", 0.5074, 0.8275, 0.8532], ["Si", 0.0256, 0.6841, 0.9052], ["Hf", 0.0126, 0.7242, 0.6982], ["Si", 0.0908, 0.8653, 0.8446], ["O", 0.0227, 0.8774, 0.4934], ["O", 0.2995, 0.7276, 0.5673], ["Si", 0.6418, 0.4233, 0.5885], ["O", 0.3308, 0.7107, 0.8326], ["O", 0.2656, 0.0577, 0.7803], ["Hf", 0.0543, 0.3663, 0.7768], ["Hf", 0.3663, 0.9006, 0.8131], ["O", 0.6039, 0.3707, 0.8251], ["O", 0.834, 0.0699, 0.79], ["O", 0.3089, 0.4679, 0.8813], ["O", 0.73, 0.0388, 0.9526], ["Si", 0.7768, 0.1446, 0.7523], ["O", 0.452, 0.6594, 0.6902], ["O", 0.535, 0.5879, 0.8573], ["O", 0.3858, 0.5046, 0.7914], ["O", 0.5429, 0.4035, 0.9065], ["O", 0.6253, 0.2749, 0.6931], ["Si", 0.7615, 0.661, 0.7647], ["O", 0.7378, 0.5038, 0.9528], ["O", 0.9344, 0.5859, 0.8858], ["O", 0.0448, 0.2199, 0.9591], ["O", 0.8899, 0.1482, 0.9029], ["O", 0.4098, 0.2152, 0.904], ["O", 0.1005, 0.0435, 0.6272], ["O", 0.3886, 0.0706, 0.8421], ["Si", 0.6518, 0.6988, 0.6067], ["Si", 0.4554, 0.0699, 0.6022], ["O", 0.0456, 0.0512, 0.757], ["Si", 0.5955, 0.6443, 0.6943], ["O", 0.2494, 0.53, 0.5222], ["Hf", 0.609, 0.5771, 0.9228], ["Si", 0.8937, 0.3555, 0.6091], ["Si", 0.3474, 0.1911, 0.5256], ["O", 0.6991, 0.7162, 0.9], ["O", 0.3952, 0.8501, 0.9853], ["Si", 0.0121, 0.2245, 0.9099], ["Si", 0.4407, 0.6961, 0.8632], ["Hf", 0.3393, 0.3689, 0.7513], ["O", 0.1611, 0.6445, 0.895], ["O", 0.8696, 0.0364, 0.6096], ["O", 0.3353, 0.7947, 0.763], ["O", 0.5235, 0.4655, 0.4718], ["O", 0.935, 0.4279, 0.741], ["O", 0.003, 0.6403, 0.6456], ["Si", 0.5658, 0.3502, 0.4997], ["O", 0.19, 0.4771, 0.7574], ["Si", 0.2138, 0.4124, 0.4948]]}, "structure_after_r2scan": {"lattice_angstrom": [[11.106, 0.0, 0.0], [0.0, 11.106, 0.0], [0.0, 0.0, 32.646]], "sites_fractional": [["Si", 0.9754, 0.9198, 0.4429], ["Ge", 0.2657, 0.2868, 0.4129], ["Si", 0.986, 0.4434, 0.4318], ["Ge", 0.2107, 0.7302, 0.4387], ["Si", 0.545, 0.0259, 0.422], ["Ge", 0.7341, 0.2676, 0.4306], ["Si", 0.5443, 0.5414, 0.4277], ["Ge", 0.7491, 0.7467, 0.4116], ["Si", 0.1085, 0.3741, 0.3776], ["Ge", 0.389, 0.1266, 0.384], ["Si", 0.1136, 0.87, 0.3869], ["Ge", 0.3756, 0.6424, 0.3906], ["Si", 0.6235, 0.3874, 0.3814], ["Ge", 0.8662, 0.1375, 0.3846], ["Si", 0.6187, 0.8786, 0.3763], ["Ge", 0.8976, 0.6098, 0.3869], ["Si", 0.9968, 0.2422, 0.3382], ["Ge", 0.2418, 0.001, 0.3441], ["Si", 0.0034, 0.7477, 0.3414], ["Ge", 0.2557, 0.5083, 0.3431], ["Si", 0.506, 0.256, 0.3399], ["Ge", 0.7525, 0.004, 0.3394], ["Si", 0.4962, 0.7461, 0.3397], ["Ge", 0.7564, 0.5033, 0.3405], ["Si", 0.1223, 0.125, 0.2977], ["Ge", 0.3778, 0.375, 0.2977], ["Si", 0.1223, 0.625, 0.2977], ["Ge", 0.3778, 0.875, 0.2977], ["Si", 0.6223, 0.125, 0.2977], ["Ge", 0.8778, 0.375, 0.2977], ["Si", 0.6223, 0.625, 0.2977], ["Ge", 0.8778, 0.875, 0.2977], ["Si", 0.0027, 0.0, 0.2551], ["Ge", 0.2472, 0.25, 0.2551], ["Si", 0.0027, 0.5, 0.2551], ["Ge", 0.2472, 0.75, 0.2551], ["Si", 0.5027, 0.0, 0.2551], ["Ge", 0.7472, 0.25, 0.2551], ["Si", 0.5027, 0.5, 0.2551], ["Ge", 0.7472, 0.75, 0.2551], ["Si", 0.1223, 0.375, 0.2126], ["Ge", 0.3778, 0.125, 0.2126], ["Si", 0.1223, 0.875, 0.2126], ["Ge", 0.3778, 0.625, 0.2126], ["Si", 0.6223, 0.375, 0.2126], ["Ge", 0.8778, 0.125, 0.2126], ["Si", 0.6223, 0.875, 0.2126], ["Ge", 0.8778, 0.625, 0.2126], ["Si", 0.0027, 0.25, 0.1701], ["Ge", 0.2472, 0.0, 0.1701], ["Si", 0.0027, 0.75, 0.1701], ["Ge", 0.2472, 0.5, 0.1701], ["Si", 0.5027, 0.25, 0.1701], ["Ge", 0.7472, 0.0, 0.1701], ["Si", 0.5027, 0.75, 0.1701], ["Ge", 0.7472, 0.5, 0.1701], ["Si", 0.1223, 0.125, 0.1276], ["Ge", 0.3778, 0.375, 0.1276], ["Si", 0.1223, 0.625, 0.1276], ["Ge", 0.3778, 0.875, 0.1276], ["Si", 0.6223, 0.125, 0.1276], ["Ge", 0.8778, 0.375, 0.1276], ["Si", 0.6223, 0.625, 0.1276], ["Ge", 0.8778, 0.875, 0.1276], ["Si", 0.0074, 0.9974, 0.0829], ["Ge", 0.2473, 0.2449, 0.0845], ["Si", 0.0033, 0.5018, 0.0848], ["Ge", 0.2415, 0.7521, 0.0846], ["Si", 0.5049, 0.0, 0.0847], ["Ge", 0.7493, 0.2453, 0.085], ["Si", 0.5051, 0.5006, 0.0872], ["Ge", 0.747, 0.7483, 0.0846], ["Si", 0.1204, 0.3722, 0.043], ["Ge", 0.3805, 0.1211, 0.0412], ["Si", 0.1216, 0.8702, 0.0359], ["Ge", 0.3808, 0.6276, 0.0475], ["Si", 0.6217, 0.3746, 0.0451], ["Ge", 0.8831, 0.1243, 0.0414], ["Si", 0.6213, 0.8726, 0.0418], ["Ge", 0.8793, 0.6263, 0.0415], ["Si", 0.9813, 0.2721, 0.0006], ["Ge", 0.2836, 0.9711, 0.9959], ["Si", 0.9683, 0.7684, 0.996], ["Ge", 0.2722, 0.483, 0.0073], ["Si", 0.4778, 0.2776, 0.0048], ["Ge", 0.766, 0.9826, 0.0005], ["Si", 0.4838, 0.7576, 0.0031], ["Ge", 0.7674, 0.4757, 0.0027], ["Si", 0.709, 0.3965, 0.8028], ["O", 0.0995, 0.7658, 0.8078], ["O", 0.3783, 0.374, 0.9891], ["O", 0.4558, 0.1198, 0.6456], ["O", 0.9431, 0.4657, 0.5884], ["Si", 0.3907, 0.8197, 0.572], ["O", 0.3491, 0.2691, 0.8076], ["O", 0.9969, 0.6981, 0.9533], ["Hf", 0.213, 0.6434, 0.7818], ["O", 0.0348, 0.4736, 0.8239], ["Hf", 0.6798, 0.8224, 0.8523], ["O", 0.9943, 0.8102, 0.8809], ["Si", 0.5325, 0.2589, 0.9152], ["O", 0.1816, 0.0454, 0.6973], ["O", 0.2021, 0.8446, 0.6569], ["O", 0.7252, 0.2813, 0.7709], ["O", 0.7423, 0.7378, 0.8037], ["O", 0.9925, 0.9783, 0.8298], ["O", 0.2873, 0.3965, 0.4519], ["O", 0.679, 0.3009, 0.4813], ["Si", 0.1935, 0.6159, 0.5594], ["Si", 0.9357, 0.4574, 0.86], ["Hf", 0.7795, 0.3606, 0.7076], ["Si", 0.7456, 0.0849, 0.9065], ["O", 0.6306, 0.6976, 0.7338], ["O", 0.6579, 0.5631, 0.59], ["O", 0.9731, 0.3581, 0.8937], ["O", 0.4951, 0.9682, 0.4636], ["O", 0.8508, 0.3798, 0.6549], ["O", 0.5284, 0.3924, 0.6247], ["O", 0.5398, 0.2261, 0.9634], ["O", 0.7304, 0.9767, 0.8736], ["O", 0.8659, 0.6786, 0.7354], ["O", 0.1538, 0.6941, 0.7235], ["O", 0.81, 0.4154, 0.838], ["Si", 0.9536, 0.004, 0.5085], ["O", 0.1167, 0.1711, 0.8856], ["O", 0.6535, 0.0631, 0.7305], ["Si", 0.1533, 0.1007, 0.7418], ["O", 0.2229, 0.2886, 0.5179], ["O", 0.8756, 0.3644, 0.9891], ["O", 0.4924, 0.737, 0.5934], ["O", 0.8419, 0.1946, 0.7148], ["O", 0.9923, 0.8927, 0.6839], ["O", 0.4328, 0.9231, 0.6973], ["O", 0.3687, 0.1695, 0.5708], ["Hf", 0.4225, 0.4064, 0.8458], ["O", 0.5427, 0.6676, 0.97], ["O", 0.4486, 0.249, 0.497], ["O", 0.573, 0.0474, 0.5795], ["O", 0.8119, 0.9914, 0.5195], ["Si", 0.2608, 0.5771, 0.9132], ["O", 0.432, 0.8646, 0.5272], ["O", 0.6453, 0.1873, 0.8952], ["O", 0.7405, 0.339, 0.5868], ["O", 0.2836, 0.8595, 0.4626], ["O", 0.8726, 0.8716, 0.984], ["Si", 0.9564, 0.0798, 0.7973], ["O", 0.6178, 0.4998, 0.6897], ["O", 0.8436, 0.8596, 0.4357], ["O", 0.3071, 0.0635, 0.5021], ["O", 0.4629, 0.0052, 0.7784], ["Si", 0.3739, 0.9377, 0.489], ["O", 0.4009, 0.1914, 0.743], ["O", 0.8665, 0.3688, 0.4399], ["O", 0.5534, 0.3992, 0.5443], ["O", 0.0198, 0.065, 0.5474], ["O", 0.7178, 0.5134, 0.7718], ["Si", 0.527, 0.3861, 0.6743], ["Hf", 0.7249, 0.9646, 0.5699], ["Hf", 0.2702, 0.092, 0.8902], ["O", 0.1623, 0.2487, 0.7436], ["O", 0.6477, 0.1212, 0.4308], ["Hf", 0.4975, 0.0857, 0.7043], ["O", 0.6493, 0.7095, 0.653], ["O", 0.2314, 0.5491, 0.96], ["O", 0.9566, 0.2347, 0.6], ["Si", 0.1112, 0.9567, 0.6642], ["O", 0.6433, 0.6452, 0.4386], ["O", 0.3757, 0.6754, 0.9088], ["Si", 0.9771, 0.0916, 0.5948], ["Si", 0.3783, 0.1263, 0.7906], ["O", 0.9631, 0.0628, 0.4612], ["O", 0.0508, 0.6589, 0.5606], ["O", 0.2071, 0.9231, 0.8569], ["O", 0.0662, 0.44, 0.4742], ["O", 0.7189, 0.7932, 0.5817], ["O", 0.4002, 0.4007, 0.6978], ["O", 0.9872, 0.2181, 0.8073], ["O", 0.2689, 0.0256, 0.945], ["O", 0.1752, 0.5359, 0.6018], ["Si", 0.0299, 0.5742, 0.6019], ["Hf", 0.3238, 0.7906, 0.6985], ["O", 0.3683, 0.9416, 0.5983], ["O", 0.4925, 0.8233, 0.8505], ["Si", 0.0094, 0.6823, 0.9043], ["Hf", 0.9966, 0.7211, 0.6967], ["Si", 0.0746, 0.8654, 0.8434], ["O", 0.0133, 0.8773, 0.4907], ["O", 0.277, 0.7321, 0.565], ["Si", 0.6203, 0.4226, 0.5869], ["O", 0.3136, 0.7087, 0.8315], ["O", 0.2446, 0.054, 0.7782], ["Hf", 0.0355, 0.365, 0.7745], ["Hf", 0.3481, 0.8955, 0.811], ["O", 0.5807, 0.371, 0.8216], ["O", 0.814, 0.0656, 0.7878], ["O", 0.2949, 0.4679, 0.8836], ["O", 0.7178, 0.0364, 0.9523], ["Si", 0.7565, 0.1423, 0.7506], ["O", 0.4374, 0.6592, 0.6868], ["O", 0.5149, 0.5823, 0.8566], ["O", 0.3609, 0.4985, 0.793], ["O", 0.537, 0.4028, 0.9051], ["O", 0.605, 0.2756, 0.6925], ["Si", 0.7445, 0.6585, 0.7623], ["O", 0.7266, 0.5071, 0.9518], ["O", 0.9185, 0.5835, 0.8848], ["O", 0.0359, 0.2221, 0.9577], ["O", 0.8804, 0.1402, 0.9026], ["O", 0.4022, 0.2258, 0.8948], ["O", 0.0804, 0.0395, 0.6249], ["O", 0.3734, 0.0649, 0.8393], ["Si", 0.6301, 0.6997, 0.6036], ["Si", 0.4406, 0.0717, 0.5995], ["O", 0.0246, 0.0483, 0.7546], ["Si", 0.5811, 0.6455, 0.6909], ["O", 0.235, 0.5303, 0.5211], ["Hf", 0.5975, 0.5777, 0.9216], ["Si", 0.8733, 0.3517, 0.6073], ["Si", 0.3363, 0.1935, 0.5231], ["O", 0.6864, 0.7136, 0.8964], ["O", 0.3886, 0.8529, 0.9839], ["Si", 0.9989, 0.2227, 0.909], ["Si", 0.4244, 0.6929, 0.8618], ["Hf", 0.3199, 0.3672, 0.7509], ["O", 0.145, 0.6427, 0.8942], ["O", 0.8506, 0.0258, 0.6049], ["O", 0.323, 0.7871, 0.7612], ["O", 0.5139, 0.4685, 0.4695], ["O", 0.9176, 0.4259, 0.7384], ["O", 0.988, 0.6358, 0.6443], ["Si", 0.5525, 0.3525, 0.4976], ["O", 0.1707, 0.4756, 0.7549], ["Si", 0.2014, 0.4147, 0.4926]]}, "definitions": "The barrier for holes is the channel's valence edge less the insulator's, and that for electrons is the insulator's conduction edge less the channel's. By our own rule, the glass's valence edge passes over one filled level for every 20 anions, which in oxides usually puts it 0.2 to 0.7 eV under the highest, and with nitrogen can put it further. Its conduction edge passes over up to as many empty levels that are spread over fewer than ten atoms.", "run_times": ["r²SCAN and HSE06 on the channel's crystal in our DFT code (8 atoms): 40 s on 16 vCPUs (AMD EPYC).", "melt, quench and vibrations of the glass with PET-MAD, 6 runs (111 atoms): 2,100 to 2,562 s each on 4 vCPUs (AMD EPYC).", "r²SCAN relaxation of the glass in our DFT code, 6 runs (111 atoms): 136 to 384 s each on 16 vCPUs (AMD EPYC, Intel Xeon).", "levels of the glass in our DFT code, once with HSE06 and twice with dielectric-dependent PBE0, 6 runs (111 atoms): 381 to 595 s each on 16 vCPUs (AMD EPYC, Intel Xeon).", "melt and quench of the insulator on the channel with PET-MAD, 10 runs (233 atoms): 739 to 1,615 s each on 16 vCPUs (AMD EPYC, Intel Xeon).", "r²SCAN relaxation of the stack in our DFT code, 10 runs (233 atoms): 182 to 507 s each on 16 vCPUs (AMD EPYC, Intel Xeon)."]}